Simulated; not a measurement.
{"formula": "AgGaCr2O8", "space_group": "P-3", "property": "effective masses", "method": {"name": "r²SCAN without spin–orbit coupling or phonons, as the bare bands' conductivity masses, averaged over each edge's carriers at 300 K", "program": "The DFT code and BoltzTraP2 26.3.1"}, "notes": ["A carrier's mass is the harmonic mean over directions.", "The distance to the next band is the least at one k-point, among the states within 0.1 eV of the edge.", "Coordinates of k are in the reciprocal axes of the conventional cell.", "The remaining notes are on the crystal's structure and ground state.", "The gap in r²SCAN is typically 20 to 30% too narrow, by our tests."], "caution": "Some of these results are doubtful; see the notes after them.", "structure": {"cell": {"a": 5.405, "c": 6.358}, "sites": [["Ag", "1a", 0, 0, 0], ["Ga", "1b", 0, 0, 0.5], ["Cr", "2d", "1/3", "2/3", 0.2324], ["O", "2d", "1/3", "2/3", 0.9832], ["O", "6g", 0.1434, 0.33, 0.3134]], "relaxed_in": "r²SCAN", "starting_structure": "a calculated one from the Alexandria database"}, "values": {"electron_mass_mₑ": 3.7, "electron_masses_by_direction_mₑ": {"in the ab plane": 3.2, "along c": 5.4}, "electron_density_of_states_mass_mₑ": 9.5, "effective_density_of_conduction_states_at_300_K_per_cm3": 7.4e+20, "conduction_bottom_at": "near k = (0.42, −0.4, 0.4)", "distance_to_the_next_conduction_band_eV": 0.09, "hole_mass_mₑ": 11, "hole_masses_by_direction_mₑ": {"in the ab plane": 14, "along c": 8.0}, "hole_density_of_states_mass_mₑ": 24, "effective_density_of_valence_states_at_300_K_per_cm3": 2.9e+21, "valence_top_at": "M", "distance_to_the_next_valence_band_eV": 0.0}, "ground_state": {"method": "r²SCAN", "program": "dft", "energy_above_hull_meV_per_atom": 22, "magnetic_order": "none"}, "notes_on_the_results": {"notes": ["HSE06 puts the valence top at Γ, so the holes' masses may differ from these.", "With spin–orbit coupling the valence top is at Γ, so the holes' masses may differ from these."], "on_the_method": {"known_error": "We have no test on bands as narrow as its electrons' and holes', whose masses depend strongly on the functional, and whose real carriers often hop as small polarons."}}, "run_times": {"this_property": ["r²SCAN single point with band energies, 3 runs (12 atoms, 72 k-points): from 7 s (bands at 1 k-point) to 12 s (bands at 68 k-points) on 4 vCPUs (AMD EPYC), summing to 29 s.", "r²SCAN single point with band energies, 3 runs (12 atoms, 72 k-points): from 10 s (bands at 301 k-points) to 11 s (bands at 320 k-points) on 16 vCPUs (AMD EPYC), summing to 31 s.", "BoltzTraP2, band interpolation and Boltzmann transport (12 atoms, 7 bands, 349 irreducible k-points): 7 s on 4 vCPUs (AMD EPYC).", "Together these used 11 vCPU-minutes."]}}